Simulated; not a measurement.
{"material": "amorphous Sb₂₈Ge₂₄Se₂₅Te₂₃", "nominal_atomic_percent": {"Ge": 24.0, "Sb": 28.0, "Se": 25.0, "Te": 23.0}, "how_its_cells_were_made": "A learned potential (a NEP) cooled 6 melts of about 100 atoms (starting temperature 1200 K) at 0.7 K/ps, under 0.3 GPa, and another, PET-MAD, annealed them. VASP, in r²SCAN+rVV10 without spin, then relaxed each glass's atoms and volume at 0 K. The melts were cooled under a load, which was chosen to bring six trial glasses near their measured densities. So fast a quench leaves more disorder than a real glass has, and the composition may really crystallise or unmix.", "cell": "Number 4 of 6. One cell's values scatter about the glass's.", "atoms_in_the_cell": {"Ge": 24, "Sb": 28, "Se": 25, "Te": 23}, "structure": {"method": "A learned potential's quench, last relaxed in r²SCAN+rVV10 by our DFT code.", "cubic_cell_side_angstrom": 14.542, "positions_angstrom": {"Ge": [[7.33, 7.97, 5.25], [5.7, 12.25, 10.23], [14.45, 7.96, 3.66], [1.82, 13.97, 12.73], [14.08, 2.2, 10.57], [2.64, 12.82, 8.73], [11.32, 5.18, 0.93], [4.7, 6.04, 7.28], [14.47, 12.95, 11.28], [3.45, 12.99, 5.31], [4.51, 7.36, 0.02], [13.19, 11.59, 4.5], [2.4, 7.65, 9.19], [5.52, 14.28, 6.12], [2.2, 2.22, 4.45], [1.73, 5.41, 12.48], [9.74, 12.25, 5.97], [11.48, 7.59, 1.91], [6.12, 9.61, 2.63], [8.3, 10.26, 9.29], [1.8, 13.06, 2.07], [8.03, 5.84, 9.19], [4.22, 4.06, 8.83], [1.61, 2.21, 0.48]], "Sb": [[13.03, 6.25, 9.83], [10.38, 3.2, 9.68], [7.61, 3.67, 5.6], [0.49, 5.12, 5.7], [12.34, 2.73, 0.36], [11.46, 12.02, 13.26], [6.39, 0.22, 10.77], [7.46, 5.3, 0.17], [12.35, 4.02, 11.63], [4.83, 14.51, 13.27], [8.07, 13.9, 7.41], [4.7, 8.07, 10.55], [7.23, 3.06, 12.78], [11.7, 8.22, 12.53], [14.21, 13.87, 3.43], [8.53, 13.14, 11.93], [13.79, 8.42, 7.4], [4.73, 11.6, 13.89], [14.51, 4.04, 1.71], [6.56, 1.47, 0.56], [9.21, 0.34, 0.38], [11.83, 4.6, 7.66], [0.59, 9.94, 5.33], [11.87, 10.22, 8.61], [10.71, 1.72, 2.51], [3.22, 3.2, 13.04], [11.44, 0.76, 8.54], [11.31, 10.83, 2.66]], "Se": [[10.66, 8.19, 10.11], [2.4, 3.57, 6.52], [3.99, 8.71, 1.9], [1.69, 6.31, 3.69], [0.79, 9.34, 9.36], [9.42, 12.43, 3.64], [3.4, 11.67, 10.68], [12.13, 12.61, 6.44], [12.36, 12.69, 1.14], [6.37, 11.41, 8.11], [14.29, 5.48, 13.67], [6.97, 10.99, 11.85], [6.33, 7.62, 8.28], [9.58, 1.88, 12.81], [1.84, 1.75, 11.02], [10.13, 9.84, 13.81], [1.44, 14.45, 5.45], [5.78, 9.93, 4.93], [3.14, 11.61, 3.41], [9.71, 12.42, 9.65], [2.78, 7.47, 6.87], [0.13, 0.57, 14.16], [0.27, 12.9, 8.9], [13.4, 10.8, 12.0], [3.1, 11.32, 6.99]], "Te": [[9.42, 4.24, 2.61], [12.49, 0.17, 11.41], [8.2, 8.07, 2.63], [9.69, 1.39, 6.09], [5.58, 5.82, 4.82], [13.95, 1.96, 7.94], [9.52, 6.11, 6.89], [1.79, 11.62, 14.48], [4.48, 4.85, 0.81], [5.18, 5.38, 11.07], [3.94, 0.5, 8.25], [1.31, 5.26, 9.8], [13.91, 2.81, 4.33], [10.05, 5.86, 13.13], [9.67, 9.7, 6.79], [3.31, 0.62, 1.8], [12.23, 6.83, 4.42], [6.86, 3.44, 8.33], [2.57, 7.91, 12.86], [13.89, 8.75, 1.27], [6.8, 7.84, 13.49], [5.52, 1.85, 4.6], [6.48, 11.97, 1.47]]}}, "density": {"method": "The volume that VASP's r²SCAN+rVV10 gave after the learned potential's quench.", "known_error": "It was about 4% under the measured density in 32 chalcogenide glasses and films.", "g_per_cm3": 5.43}, "thermal_conductivity": {"method": "Calculated by the harmonic theory of Allen and Feldman, in r²SCAN+rVV10 without spin, by our plane-wave PAW DFT code. That relaxed the cell's atoms again at its volume, to 0.003 eV/Å, and found its force constants by perturbation theory, at 300 eV and Γ. They were interpolated to 4×4×4 wavevectors, with the long-ranged forces of the Born charges. A mode's diffusivity sums its couplings to the others by the heat flux, and we gave that sum's delta function a Gaussian's standard deviation of 0.33 meV, which is four spacings of the lower half of the modes. The modes have Bose–Einstein statistics, and the structure is frozen at every temperature. Anharmonicity, the long free paths of sound waves, any electrons' heat and a film's interfaces are left out.", "known_error": "It usually reads low, and it failed its check on changes. For about 35 chalcogenide glasses and films at room temperature, it gave a median of about 0.75 of the measured value, and 0.6 to 1.15 for eight in ten. Most bulk selenides read about 0.7, as did Ge₂Sb₂Te₅, the best-measured film, while one laboratory's films and two Te-rich glasses mostly read high. It followed the changes among bulk Ge–Ga–Se glasses, but among like tellurides it did worse than assuming none. Other temperatures are unchecked, and many such glasses soften or crystallise below 600 K.", "at_300_k_w_per_m_k": 0.156, "along_x_y_and_z_at_300_k_w_per_m_k": [0.168, 0.15, 0.15], "by_temperature_w_per_m_k": {"100 K": 0.145, "150 K": 0.152, "200 K": 0.154, "250 K": 0.155, "300 K": 0.156, "400 K": 0.157, "500 K": 0.157, "600 K": 0.157}}, "dielectric_response": {"method": "Perturbation theory in r²SCAN+rVV10 by our DFT code, on one shifted k-point, with the ions' part from the harmonic modes at Γ. One soft mode can dominate that part in a cell.", "known_error": "These weren't checked against measurements, and defect levels in a quenched cell's gap can inflate them. In 99 chalcogenide cells the electronic constant was a median 6% above that of a method in VASP, and the static one 9%. In this cell, the program warned that the k-points may be too few for this response.", "electronic_dielectric_constant": 16.3, "static_dielectric_constant": 30.1, "mean_born_charges_e": {"Ge": 2.15, "Sb": 1.82, "Se": -2.27, "Te": -2.0}}, "run_times": ["r²SCAN+rVV10 relaxation, perturbation theory with a field and Allen–Feldman sums in our DFT code (100 atoms): 1,059 s on 16 vCPUs (AMD EPYC)."]}